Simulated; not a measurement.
{"formula": "Ba3Zn9Al2", "space_group": "Immm", "property": "optical response and colour of a metal", "method": {"name": "r²SCAN", "program": "dft", "known_error": "In our tests on 21 metals, its reflectance near 633 nm missed the measured one by 4 percentage points in the median, but by 19 to 28 in copper, TiN and AuAl₂, and in an earlier test by 38 in VN."}, "notes": ["The spectrum is that of independent particles, without local fields or spin–orbit coupling. The free electrons' damping isn't calculated, but taken as 0.1 eV. The transitions between bands are smeared by 0.1 eV, and their lifetimes, which would smooth peaks and dips, are left out.", "A reflectance is a flat surface's at normal incidence, and the colour is that of its mirror reflection in daylight. They and ε are means over polarisations. The film is free-standing and has that mean ε, and the sunlight is AM1.5G. The sphere is far smaller than the wavelength, and a value for a range is a mean over photon energy. The dip is the lowest clear local minimum from 390 to 750 nm, and its place is only rough.", "The lowest plasmon is taken as the first energy at which ε₁ rises through zero with an ε₂ under 2, or under 5 if that zero is sharp. The strongest peak of energy loss can lie far higher. Over 8 eV ε₁ often grazes zero, so the plasmon can be many eV wide, and another zero could have counted. Its energy hasn't been tested against measurement."], "caution": "The crystal's structure or ground state is in some doubt; see the notes after the results.", "values": {"unscreened_plasma_energy_of_free_electrons_eV": 3.18, "least_unscreened_plasma_energy_over_polarisations_eV": 2.56, "polarisation_of_plasmon_and_onset": "along a", "lowest_plasmon_eV": 10.53, "interband_onset_eV": null, "reflectance_percent": {"450 nm": 60, "550 nm": 59, "633 nm": 61, "650 nm": 61}, "permittivity_at_633_nm": {"ε1": -6.7, "ε2": 21}, "dip_in_reflectance": {"wavelength_nm": 490, "reflectance_percent": 58}, "interband_ε2": {"0.5 eV": 101, "0.75 eV": 61, "1 eV": 37, "1.25 eV": 30, "1.5 eV": 25, "2 eV": 20, "3 eV": 12, "5 eV": 3.6}, "plasmonic_quality_−ε1/ε2_at_633_nm": 0.32, "colour_CIELAB": {"L*": 82, "a*": 2, "b*": 0, "C*": 2}, "sunlight_absorbed_by_an_opaque_piece_percent": 36, "daylight_through_a_10_nm_film_percent": 23, "width_of_hyperbolic_range_eV": 0.0, "absorption_of_a_small_sphere_in_water_um2_per_um3": {"400 to 700 nm": 16, "700 to 1350 nm": 4.8}, "mean_interband_ε2_from_800_to_2500_nm": 47}, "structure": {"cell": {"a": 4.494, "b": 8.947, "c": 15.962}, "sites": [["Ba", "2a", 0, 0, 0], ["Ba", "4i", 0, 0, 0.2749], ["Zn", "2d", 0.5, 0, 0.5], ["Zn", "8l", 0, 0.2957, 0.1137], ["Zn", "8l", 0, 0.3514, 0.3691], ["Al", "4h", 0, 0.1615, 0.5]], "relaxed_in": "r²SCAN", "starting_structure": "a guess, made by putting other elements into a known structure and scaling its cell"}, "ground_state": {"method": "r²SCAN", "program": "dft", "energy_above_hull_meV_per_atom": 96, "magnetic_order": "none"}, "notes_on_the_results": {"notes": ["The free electrons' plasma energy is 3.18 eV (3.9 along a, 3.0 along b and 2.6 along c). The plasmon is given for light polarised along a, where the crystal conducts best. With the transitions between bands, the lowest plasmon lies at 10.53 eV, where that polarisation's ε₁ rises through zero and ε₂, with the free electrons' part, is 0.63.", "For light polarised along a, the ε₂ of the transitions between bands is already over 1 at 0.3 eV, the lowest energy that is looked at, so no onset is given. A clear window, in which it stays under 1 just above the plasmon, is looked for only where the plasmon lies under 5 eV.", "At 633 nm, depending on the polarisation, it reflects 66% along a, 60% along b and 58% along c, a contrast of 8 points.", "The absorption of a small sphere of it in water has no strong, clear peak between 0.5 and 5 eV, but rises to 160 μm² per μm³ by 5 eV. The sphere's plasmon needs ε₁ near −3.5 and a small ε₂.", "From 0.3 eV, the lowest energy that is looked at, to 0.56 eV, ε₁ is negative for one polarisation and positive for another, and that is the widest of several such stretches. But to count as hyperbolic it has to be larger in size than ε₂ in both, and no such range is 0.05 eV wide. Within that stretch it comes nearest at 0.41 eV, where ε is −52 + 159i along a, −18 + 118i along b and 14 + 83i along c.", "The remaining notes are on the crystal's structure and ground state.", "The crystal's relaxation moved far from the starting structure.", "Started from a learned potential's guess instead, DFT relaxes the crystal into another form, with space group Immm and 22.49 Å³ per atom, which is 10 meV per atom lower, and which the energy above the hull doesn't count."]}, "run_times": {"this_property": ["r²SCAN single point with independent-particle optics (14 atoms, 225 k-points, 178 bands, k·p interpolation between the k-points): 5.9 min on 4 vCPUs (Intel Xeon)."]}}